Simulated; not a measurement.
{"formula": "AuF2", "space_group": "Immm", "property": "band gap", "method": {"name": "HSE06, without phonons or spin–orbit coupling, but for the values that name the coupling", "program": "dft", "known_error": "We have no test on such magnets, and in our tests on 44 magnetic insulators of 3d metals HSE06 missed the measured gap by 0.7 eV on average."}, "notes": ["Whether the gap is direct is judged in the zone of the magnetic cell, which is twice as large as the crystal's primitive cell and folds its bands.", "That is with the moments along c, and is only an estimate, since a magnet's band edges may be other states in the two methods.", "The remaining notes are on the crystal's structure and ground state.", "r²SCAN+rVV10 can choose the wrong magnetic order, or give one to a crystal that really has none."], "caution": "The crystal's structure or ground state is in some doubt; see the notes after the results.", "structure": {"cell": {"a": 3.409, "b": 4.832, "c": 5.628}, "sites": [["Au", "2a", 0, 0, 0], ["F", "4j", 0.5, 0, 0.2225]], "relaxed_in": "r²SCAN+rVV10", "starting_structure": "a calculated one from the Open Quantum Materials Database"}, "values": {"band_gap_eV": 2.69, "gap_type": "indirect", "least_direct_gap_eV": 2.82, "band_gap_with_spin_orbit_eV": 2.56, "sizes_of_the_largest_moments_within_atomic_spheres_μB": {"Au": 0.57}}, "ground_state": {"method": "r²SCAN+rVV10", "program": "dft", "energy_above_hull_meV_per_atom": 119, "band_gap_eV": 1.06, "band_gap_with_spin_orbit_eV": 0.93, "magnetic_order": "antiferromagnetic"}, "notes_on_the_results": {"notes": ["The gap with spin–orbit coupling is HSE06's, less the 0.13 eV that the coupling takes from the gap in r²SCAN+rVV10 on this structure.", "The remaining notes are on the crystal's structure and ground state.", "The crystal's relaxation began in space group C2/m with 3 atoms in the primitive cell, and ended within 0.03 Å of the higher symmetry of space group Immm.", "Another structure of this formula, one built by analogy with a form of AgF₂, in space group Cmce, lies 48 meV per atom below the crystal.", "In its magnetic order, a distortion strains the crystal by up to 0.3%, which is averaged out in the structure that is given."]}, "run_times": {"this_property": ["HSE06 single point with band energies (6 atoms, 75 k-points, bands at 8 k-points, spin-polarised): 26 s on 16 vCPUs (AMD EPYC)."]}}